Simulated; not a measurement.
{"formula": "Sc2Ni", "space_group": "Pnma", "property": "Bader charges", "method": {"name": "r²SCAN, with Bader's analysis of the density", "program": "our DFT code", "known_error": "In our tests on over 100 crystals, our DFT code's and VASP's mean charges of an element differed by 0.01 e in the median, and by about 0.3 e at most, in perchlorates, where our DFT code's match a calculation with all the electrons."}, "notes": ["A Bader charge is not an oxidation state: in a salt it's usually smaller, and in an alloy it also counts how the atoms share the space.", "Our own script averages the atoms' charges, and gives any maximum of the density on a bond between two like atoms of a non-metal or metalloid to those atoms.", "Electrons between the atoms, as in an electride, count as an atom's unless the density has a maximum there."], "values": {"mean_charges_e": {"Sc": 1.31, "Ni": -2.62}, "mean_basin_volumes_Å3": {"Sc": 13.0, "Ni": 30.0}}, "structure": {"cell": {"a": 6.338, "b": 4.471, "c": 7.901}, "sites": [["Sc", "4c", 0.0168, 0.25, 0.1712], ["Sc", "4c", 0.1445, 0.25, 0.5825], ["Ni", "4c", 0.2383, 0.25, 0.9072]], "relaxed_in": "r²SCAN", "starting_structure": "a calculated one from the Open Quantum Materials Database"}, "ground_state": {"method": "r²SCAN", "program": "our DFT code", "energy_above_hull_meV_per_atom": 0, "magnetic_order": "none"}, "run_times": {"this_property": ["Our DFT code, r²SCAN single point with Bader charges (12 atoms, 420 k-points): 13 s on 16 vCPUs (AMD EPYC)."]}}